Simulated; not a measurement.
{"formula": "BaYFeO4", "space_group": "Pnma", "property": "electric field gradients and quadrupole couplings", "method": {"name": "r²SCAN+U (U = 2.5 eV on Fe)", "program": "dft", "known_error": "In our tests on 74 crystals, none a known magnet or with a U, 83 quadrupole couplings lay typically 10% from the measured ones, but small ones can be far off, and in four salts with nearly degenerate d orbitals Fe's Mössbauer splittings were mostly 1.6 to 3 times too large."}, "notes": ["The gradients are for atoms at rest. Vzz is the tensor's principal value of largest size. A coupling is the size of eQVzz/h, for the isotope's tabulated quadrupole moment Q (Stone, IAEA, INDC(NDS)-0833, 2021). A site's number counts its element's sites in the structure's order.", "The gradients are those of the magnetic state, whose order, uneven filling of the orbitals or slight distortion can give a site a gradient or an asymmetry that the structure's symmetry forbids. Where it makes a site's atoms differ, the largest is given. An NQR line leaves out the hyperfine field of that order, which would split it.", "The remaining notes are on the crystal's structure and ground state.", "In our tests on oxides, the gap in r²SCAN with a U missed measured ones by 0.5 eV on average, and was about as often too wide as too narrow.", "r²SCAN+U can choose the wrong magnetic order, or give one to a crystal that really has none."], "caution": "Some of these results are doubtful; see the notes after them.", "values": {"sites": {"Ba1": {"Vzz_1e21_V_per_m2": 4.7, "asymmetry": 0.24, "isotope": "137Ba", "quadrupole_coupling_size_MHz": 26.8, "highest_NQR_line_MHz": 13.5}, "Ba2": {"Vzz_1e21_V_per_m2": 14.1, "asymmetry": 0.23, "isotope": "137Ba", "quadrupole_coupling_size_MHz": 80.7, "highest_NQR_line_MHz": 40.7}, "Y1": {"Vzz_1e21_V_per_m2": -1.03, "asymmetry": 0.28}, "Y2": {"Vzz_1e21_V_per_m2": 4.13, "asymmetry": 0.04}, "Fe1": {"Vzz_1e21_V_per_m2": 2.45, "asymmetry": 0.44}, "Fe2": {"Vzz_1e21_V_per_m2": -1.08, "asymmetry": 0.72}, "O1": {"Vzz_1e21_V_per_m2": 2.43, "asymmetry": 0.75, "Vzz_axis": "towards a neighbouring Fe", "isotope": "17O", "quadrupole_coupling_size_MHz": 1.5, "highest_NQR_line_MHz": 0.414}, "O2": {"Vzz_1e21_V_per_m2": 5.37, "asymmetry": 0.06, "Vzz_axis": "towards a neighbouring Fe", "isotope": "17O", "quadrupole_coupling_size_MHz": 3.32, "highest_NQR_line_MHz": 0.996}, "O3": {"Vzz_1e21_V_per_m2": -2.28, "asymmetry": 0.91, "Vzz_axis": "at 88° to its shortest bond (to Fe)", "isotope": "17O", "quadrupole_coupling_size_MHz": 1.41, "highest_NQR_line_MHz": 0.378}, "O4": {"Vzz_1e21_V_per_m2": 5.48, "asymmetry": 0.3, "Vzz_axis": "towards a neighbouring Fe", "isotope": "17O", "quadrupole_coupling_size_MHz": 3.39, "highest_NQR_line_MHz": 0.999}, "O5": {"Vzz_1e21_V_per_m2": 1.99, "asymmetry": 0.95, "Vzz_axis": "at 18° to its shortest bond (to Fe)", "isotope": "17O", "quadrupole_coupling_size_MHz": 1.23, "highest_NQR_line_MHz": 0.328}}}, "structure": {"cell": {"a": 13.164, "b": 5.701, "c": 10.267}, "sites": [["Ba", "4c", 0.0856, 0.25, 0.1042], ["Ba", "4c", 0.2881, 0.25, 0.8264], ["Y", "4c", 0.0854, 0.25, 0.4856], ["Y", "4c", 0.3569, 0.25, 0.1903], ["Fe", "4c", 0.0309, 0.25, 0.7842], ["Fe", "4c", 0.3101, 0.25, 0.477], ["O", "4c", 0.2094, 0.25, 0.3177], ["O", "4c", 0.4126, 0.25, 0.6162], ["O", "8d", 0.0065, 0.0097, 0.6403], ["O", "8d", 0.1112, 0.0012, 0.8686], ["O", "8d", 0.2179, 0.0092, 0.5577]], "relaxed_in": "r²SCAN+U (U = 2.5 eV on Fe)", "starting_structure": "a measured one from the Crystallography Open Database"}, "ground_state": {"method": "r²SCAN+U", "program": "dft", "energy_above_hull_meV_per_atom": 0, "magnetic_order": "ferrimagnetic"}, "notes_on_the_results": {"notes": ["By Löwdin's projections, O1's p orbital along the axis of Vzz holds 1.66 electrons, and the two across it 1.70 each on average; O2's p orbital along the axis of Vzz holds 1.64 electrons, and the two across it 1.73 each on average; O4's p orbital along the axis of Vzz holds 1.64 electrons, and the two across it 1.72 each on average. These counts move charge from anions to cations, so they compare only between sites with like neighbours, and to about 0.03 electron. In our tests an imbalance of under 0.2 electron followed the gradient poorly.", "Where the asymmetry is near 1, Vzz's sign and axis say little."]}, "run_times": {"this_property": ["r²SCAN+U single point with electric field gradients (56 atoms, 72 k-points, spin-polarised): 2.0 min on 16 vCPUs (AMD EPYC).", "r²SCAN+U single point (56 atoms, 72 k-points, spin-polarised): 2.9 min on 16 vCPUs (AMD EPYC).", "Together these used 79 vCPU-minutes."]}}